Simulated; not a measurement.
{"formula": "Cu2InAlS4", "space_group": "I-4", "property": "point defect", "of": {"defect": "Si on Al's site"}, "method": {"name": "HSE06 supercell at one k-point, with the atoms held where r²SCAN left them after a search in PBEsol, and corrected for its size", "program": "VASP 6.6.1, with our DFT code for the band gap and the permittivities, and pydefect 0.10.1 for the correction"}, "notes": ["Charges from +1 to −3 were calculated, in a supercell of 48 atoms whose images lie 10.1 Å apart. There, at one mean-value k-point, away from Γ, VASP relaxed 17 defect structures with PBEsol, and then, with r²SCAN, the best at each charge that the defect held. A relaxation stops, often at its first step in the second functional, once it is predicted to gain under 4 meV more in the first or 8 meV in the second, and that gain is counted. One that runs out of steps may have up to 50 meV left. The size correction (after Kumagai and Oba) uses a static permittivity of 9.2 to 9.7 by axis.", "Only the nearest neighbours are listed, so longer bonds may be left out.", "A shallow level's depth isn't the hybrid's own, since the model takes its mass and permittivity from the study in r²SCAN.", "The remaining notes are on the crystal's structure and ground state.", "r²SCAN puts Cu's and Ag's filled d levels too high, so such a compound's gap is typically 0.6 to 1.1 eV too narrow, and can close."], "structure": {"cell": {"a": 5.406, "c": 10.805}, "sites": [["Cu", "2a", 0, 0, 0], ["Cu", "2c", 0, 0.5, 0.25], ["In", "2b", 0, 0, 0.5], ["Al", "2d", 0, 0.5, 0.75], ["S", "8g", 0.2319, 0.2399, 0.8674]], "relaxed_in": "r²SCAN", "starting_structure": "a calculated one from the Materials Project"}, "values": {"host_band_gap_eV": 2.06, "stable_charges": [1, 0], "further_charges_may_be_stable": true, "transition_levels": [{"charges": "+1/0", "above_valence_band_eV": 2.03, "below_conduction_band_eV": 0.03, "kind": "shallow donor"}]}, "ground_state": {"method": "r²SCAN", "program": "our DFT code", "energy_above_hull_meV_per_atom": 5, "magnetic_order": "none"}, "notes_on_the_results": {"notes": ["VASP then ran HSE06 on four of the defect's structures and on the perfect cell, with the atoms held. Those are the states that were stable in r²SCAN or might become so, and the hybrid hasn't tested any other charge. The valence-band top is the perfect cell's highest level, moved by r²SCAN's step from its k-point to the true top, and the gap of 2.1 eV is HSE06's by our DFT code.", "As the Fermi level rises through the gap, the defect's charge goes from +1 to 0. (+1/0) is shallow: no deeper state of its electron was found, and a hydrogen-like model with a calculated band mass of 0.21 free-electron masses binds it by roughly 0.033 eV. No negative state was found to be stable in the gap (but no starting structure put a second electron into the first one's distortion).", "Counting from the valence-band top, the study from r²SCAN's energies, in the same gap, has (+1/0) at 1.97 eV. That study's energy at a charge of 0 isn't plain r²SCAN's, whose self-interaction tends to spread a carrier. The trapped electron's energy is taken from its orbital, as calculated in the same structure without that carrier. Not all of that study's levels are settled.", "At a charge of +1, it has 4 S at 2.17 Å, where Al had 4 S at 2.27 Å."], "on_the_method": {"known_error": "Twenty donors' levels were 0.13 eV from measured ones on average, but the eight deeper than 0.1 eV were 0.3 off and the worst 1.2."}}, "run_times": {"this_property": ["Our DFT code, r²SCAN single point (8 atoms, 75 k-points): 6 s on 4 vCPUs (Intel Xeon 6975P-C).", "Our DFT code, HSE06 single point (8 atoms, 5×5×5 k-mesh): 42 s on 16 vCPUs (AMD EPYC).", "Our DFT code, r²SCAN single point with band energies (8 atoms, 128 k-points, bands at 4 k-points): 8 s on 4 vCPUs (AMD EPYC).", "Our DFT code, r²SCAN DFPT Γ-point phonons, permittivity and Born charges with their ground state (8 atoms, 128 k-points, further k-points of its own for the field's response): 32 s on 16 vCPUs (AMD EPYC 9R45).", "pydefect, finite-size charge corrections, 24 runs: 2 to 4 s each on 4 vCPUs, summing to 62 s.", "Its runs, timed or not, include those on the perfect crystal, and the semilocal search for the defect's structures."]}}